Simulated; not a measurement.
{"formula": "CeVO4Cl", "space_group": "C2/m", "property": "lattice thermal conductivity", "of": {"temperature_K": 600}, "method": {"name": "the phonons' Boltzmann equation with three-phonon, four-phonon and isotope scattering, and wave-like tunnelling between branches, on forces from r²SCAN", "program": "The DFT code, phono3py 4.13 and FourPhonon 1.3, with our own scripts for the force constants", "known_error": "In our test of r²SCAN near 300 K on 7 crystals with such strongly damped phonons, it was typically a factor of 1.4 from the measured value, and mostly too low."}, "notes": ["The crystal is taken as perfectly ordered, and any mixing of its elements on one kind of site, as in a solid solution, would usually lower the conductivity, and greatly if their masses differ widely.", "The conductivity is a mean over directions, for the perfect lattice as it is at 0 K, whether or not that survives to this temperature.", "The force constants were fitted to the forces in 100 randomly displaced supercells, with Born charges found by perturbation theory with r²SCAN.", "The strongest bonds set the cubic forces' share, which says little of a loosely held atom.", "The carriers' medians are weighted by the heat that each mode carries, and that of the free path needn't be the product of the other two. These medians follow whichever modes still carry the heat, so more scattering can raise them.", "Branches are counted from the lowest at each wavevector.", "The phonons' mesh has 630 wavevectors, and a listed mode's share of the heat is that of all its equivalent wavevectors together. The modes nearest Γ also stand for the longer waves that the mesh misses, so their shares, and those of the lowest frequencies, depend on the mesh. The four-phonon rates are sampled at random, so the lifetime and share of a mode that is scattered mostly that way can be far off.", "Tunnelling between branches is in the conductivity, and is left out of the shares of the heat and of the medians.", "An element's sites are numbered in the order in which the structure lists them.", "Wavevectors q are in the reciprocal axes of the conventional cell.", "The remaining notes are on the crystal's structure and ground state.", "The gap in r²SCAN is typically 20 to 30% too narrow, by our tests."], "caution": "Some of these results are doubtful; see the notes after them.", "values": {"conductivity_W_per_m_K": 1.6, "conductivity_by_axis_W_per_m_K": {"a": 1.7, "b": 1.3, "c": 1.9}, "principal_conductivities_W_per_m_K": [1.3, 1.7, 1.9], "isotopically_pure_conductivity_W_per_m_K": 1.6, "conductivity_in_100_nm_grains_W_per_m_K": 1.5, "conductivity_by_axis_within_one_100_nm_grain_W_per_m_K": {"a": 1.6, "b": 1.2, "c": 1.8}, "frequency_below_which_heat_is_carried_in_100_nm_grains_cm-1": {"50%": 59, "90%": 693}, "percent_of_heat_by_the_lowest_three_branches_in_100_nm_grains": 64, "lattice_thermal_diffusivity_mm2_per_s": 0.71, "isochoric_heat_capacity_MJ_per_m3_K": 2.32, "heat_carriers": {"median_free_path_nm": 5.8, "median_speed_km_per_s": 2.9, "median_lifetime_ps": 1.9, "percent_of_heat_capacity_that_carries_half_the_heat": 1.4}, "frequency_below_which_heat_is_carried_cm-1": {"50%": 54, "90%": 434}, "percent_of_heat_by_frequency_cm-1": {"0 to 100": 72, "100 to 200": 10, "200 to 300": 4, "300 to 400": 4, "400 to 500": 1, "500 to 600": 0, "600 to 700": 1, "700 to 800": 4, "800 to 900": 4, "over 900": 1}, "percent_of_heat_by_branch": {"1": 26, "2": 30, "3": 12, "4": 2, "5": 2, "6": 1, "7 to 42": 28}, "modes_that_carry_the_most_heat": [{"branch": 2, "at": "q = (1/5, 0, 0)", "equivalent_wavevectors": 2, "frequency_cm-1": 20, "speed_km_per_s": 2.9, "lifetime_ps": 24, "percent_of_heat": 2.0}, {"branch": 2, "at": "q = (0, 0, 1/9)", "equivalent_wavevectors": 2, "frequency_cm-1": 16, "speed_km_per_s": 3.0, "lifetime_ps": 27, "percent_of_heat": 1.9}, {"branch": 2, "at": "q = (0, 1/7, 1/9)", "equivalent_wavevectors": 4, "frequency_cm-1": 32, "speed_km_per_s": 4.0, "lifetime_ps": 6.5, "percent_of_heat": 1.8}, {"branch": 3, "at": "q = (0, 1/7, 1/9)", "equivalent_wavevectors": 4, "frequency_cm-1": 46, "speed_km_per_s": 5.2, "lifetime_ps": 3.4, "percent_of_heat": 1.5}, {"branch": 3, "at": "q = (0, 1/7, 0)", "equivalent_wavevectors": 2, "frequency_cm-1": 42, "speed_km_per_s": 5.9, "lifetime_ps": 3.9, "percent_of_heat": 1.4}, {"branch": 3, "at": "q = (1/5, 0, 0)", "equivalent_wavevectors": 2, "frequency_cm-1": 43, "speed_km_per_s": 6.0, "lifetime_ps": 3.9, "percent_of_heat": 1.4}, {"branch": 2, "at": "q = (1/5, 1/7, 1/9)", "equivalent_wavevectors": 4, "frequency_cm-1": 42, "speed_km_per_s": 4.3, "lifetime_ps": 4.8, "percent_of_heat": 1.2}, {"branch": 3, "at": "q = (0, 0, 1/9)", "equivalent_wavevectors": 2, "frequency_cm-1": 34, "speed_km_per_s": 5.7, "lifetime_ps": 4.7, "percent_of_heat": 1.2}], "heat_capacity_weighted_anharmonic_linewidth_percent_of_frequency": 7.8, "cubic_forces_at_classical_thermal_displacements_percent_of_harmonic": 21, "four_phonon_percent_of_heat_carrying_phonons_scattering": 26, "tunnelling_percent_of_conductivity": 34}, "structure": {"cell": {"a": 10.136, "b": 7.108, "c": 6.718, "beta": 106.1}, "sites": [["Ce", "4i", 0.2341, 0, 0.1277], ["V", "4i", 0.3628, 0, 0.7291], ["O", "4i", 0.2851, 0, 0.4725], ["O", "4i", 0.4654, 0, 0.2243], ["O", "8j", 0.1917, 0.3145, 0.1453], ["Cl", "4i", 0.0165, 0, 0.7661]], "relaxed_in": "r²SCAN", "starting_structure": "a calculated one from the Alexandria database"}, "ground_state": {"method": "r²SCAN", "program": "dft", "energy_above_hull_meV_per_atom": 0, "magnetic_order": "none"}, "notes_on_the_results": {"notes": ["The direction of the lowest principal value lies along b.", "The conductivity would be 27% higher without four-phonon scattering, and unchanged in the relaxation-time approximation.", "Our own correction for the longest sound waves, which phono3py's mesh samples poorly, gives 7% of the conductivity.", "The grains' walls are taken to scatter every phonon. The conductivity in grains includes 0.56 W/(m K) of tunnelling, which was calculated again with the walls' scattering added to the modes' widths. The values by axis within one grain include tunnelling.", "Tunnelling isn't calculated again for the mean values without four-phonon scattering and with one isotope of each element, but is held at 0.56 W/(m K).", "By the fitted force constants, the lowest optical mode at Γ is 73 cm⁻¹, moving the atoms mostly along b, with 85% of its kinetic energy on Cl; and the lowest mode of the waves that double the cell, at q = (0, 0, 1/2), is 34 cm⁻¹, moving the atoms mostly along b, with 45% of its kinetic energy on Ce, 21% on Cl, 19% on O (11% on O3) and 15% on V. Under 40 cm⁻¹ the fit can be off by tens of cm⁻¹, and can hide a weak instability. A mode can be low because its atoms are heavy, so these shares needn't show which atom is held most loosely.", "At 600 K its phonons are strongly damped. Heat then also shifts their frequencies, which is left out, and can change the value by a third or more.", "A separate calculation of its harmonic spectrum, by frozen waves, found no imaginary mode at its own wavevectors."]}, "run_times": {"this_property": ["Drawing of randomly displaced supercells: 1 s on 4 vCPUs (AMD EPYC).", "r²SCAN single point, 98 runs: from 7 s (56 atoms, 9 k-points) to 82 s (70 atoms, 16 k-points) on 16 vCPUs, summing to 40 min.", "r²SCAN single point, 6 runs (42 atoms): from 28 s (2×2×2 k-mesh) to 51 s (9 k-points) on 4 vCPUs (Intel Xeon), summing to 4.2 min.", "r²SCAN DFPT permittivity and Born charges with their ground state (14 atoms, 100 k-points, 144-point k-mesh for the field's response in a reduced basis, 800-point k-mesh for the sum of the electric susceptibility): 5.3 min on 16 vCPUs (Intel Xeon).", "phono3py and FourPhonon, phonon Boltzmann transport with three-phonon scattering and randomly sampled four-phonon processes, after a fit of force constants to given forces (14 atoms, 630 three-phonon q-points): 7.7 min on 16 vCPUs (AMD EPYC).", "Together these used 15 vCPU-hours."]}}